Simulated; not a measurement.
{"material": "amorphous Sn₅₂Ga₂₈In₂₀ oxide", "nominal_atomic_percent": {"Ga": 10.14, "In": 7.25, "O": 63.77, "Sn": 18.84}, "how_its_cells_were_made": "The learned potential PET-MAD-S 1.6 cooled 6 melts of about 101 atoms (starting temperature 3300 to 3900 K) at 73 to 85 K/ps, with its pressure corrected to DFT's, to 45% of their starting temperature, and then to 300 K in a few ps. VASP, in r²SCAN+rVV10 without spin, then relaxed each glass's atoms and volume at 0 K. Springs kept the hot anions from pairing. So fast a quench leaves more disorder than a real glass has, and the composition may really crystallise or unmix.", "cell": "Number 3 of 6. One cell's values scatter about the glass's.", "atoms_in_the_cell": {"Ga": 9, "In": 7, "O": 62, "Sn": 19}, "structure": {"method": "A learned potential's quench, last relaxed in r²SCAN+rVV10 by our DFT code.", "cubic_cell_side_angstrom": 10.625, "positions_angstrom": {"Ga": [[0.6, 0.87, 10.55], [8.14, 8.68, 4.06], [0.06, 7.57, 3.59], [5.87, 6.07, 7.21], [0.65, 3.9, 8.69], [3.9, 6.66, 4.91], [8.45, 1.09, 8.71], [5.39, 9.09, 5.61], [3.46, 10.55, 8.95]], "In": [[4.81, 1.89, 7.04], [10.4, 9.21, 8.19], [3.22, 3.27, 10.27], [8.84, 6.44, 9.56], [8.91, 9.16, 0.65], [4.15, 1.64, 3.72], [1.64, 10.43, 3.05]], "O": [[4.87, 3.63, 3.03], [10.3, 4.94, 10.1], [3.81, 3.07, 5.45], [8.63, 2.83, 9.35], [3.45, 0.12, 7.14], [7.56, 2.65, 1.51], [4.12, 1.69, 9.08], [0.02, 1.17, 3.63], [9.17, 8.22, 2.57], [8.44, 2.61, 4.17], [6.02, 10.52, 6.63], [5.93, 4.08, 6.87], [2.48, 1.67, 2.29], [6.9, 0.39, 9.62], [1.34, 8.75, 4.33], [0.87, 3.38, 4.54], [8.39, 10.18, 7.53], [7.35, 5.57, 8.33], [5.17, 0.57, 2.06], [3.6, 5.6, 6.61], [9.5, 7.4, 7.83], [1.27, 2.47, 9.86], [1.43, 2.94, 7.08], [4.04, 7.32, 3.14], [9.88, 4.53, 7.57], [10.01, 4.24, 2.26], [9.33, 1.93, 6.58], [4.27, 10.18, 4.29], [6.02, 1.99, 5.02], [1.19, 5.95, 6.64], [8.26, 10.56, 4.29], [5.86, 8.42, 1.14], [2.82, 7.31, 10.3], [4.81, 9.25, 9.25], [4.63, 5.73, 0.96], [7.07, 2.0, 7.55], [2.71, 5.42, 4.11], [10.39, 5.84, 4.3], [6.33, 7.94, 6.94], [2.23, 4.22, 1.43], [2.18, 0.76, 4.92], [10.42, 8.08, 10.2], [6.33, 8.61, 4.05], [9.4, 7.97, 5.17], [4.71, 6.47, 8.69], [1.91, 10.24, 9.87], [7.87, 0.08, 1.51], [2.31, 4.76, 9.0], [5.63, 6.05, 5.23], [0.35, 10.1, 1.35], [1.21, 7.14, 2.03], [3.77, 8.21, 5.91], [0.54, 10.45, 6.7], [7.61, 8.2, 9.81], [9.79, 0.14, 9.62], [7.07, 4.93, 3.3], [2.98, 9.41, 1.72], [5.27, 3.05, 0.31], [10.21, 2.02, 1.2], [7.7, 5.18, 0.53], [1.82, 8.37, 7.76], [8.26, 4.98, 5.74]], "Sn": [[1.53, 8.59, 0.54], [9.11, 3.7, 0.48], [9.84, 6.26, 6.29], [7.98, 3.84, 7.54], [5.73, 4.08, 4.82], [6.7, 9.32, 8.34], [6.28, 1.27, 0.63], [4.87, 7.48, 10.38], [7.66, 0.99, 5.85], [0.52, 1.64, 5.75], [8.92, 4.52, 3.9], [2.25, 9.56, 6.03], [8.84, 1.26, 2.77], [4.82, 9.17, 2.63], [2.65, 6.56, 8.13], [6.11, 4.42, 1.57], [1.02, 2.99, 2.54], [2.88, 5.97, 2.16], [2.2, 4.34, 5.8]]}}, "density": {"method": "The volume that VASP's r²SCAN+rVV10 gave after the learned potential's quench.", "known_error": "It was 4% from the measured density (root mean square) in 45 oxide glasses and dense films.", "g_per_cm3": 6.48}, "thermal_conductivity": {"method": "Calculated by the harmonic theory of Allen and Feldman, in r²SCAN+rVV10 without spin, by our plane-wave PAW DFT code. That relaxed the cell's atoms again at its volume, to 0.003 eV/Å, and found its force constants by perturbation theory, at 500 eV and Γ. They were interpolated to 4×4×4 wavevectors, with the long-ranged forces of the Born charges. A mode's diffusivity sums its couplings to the others by the heat flux, and we gave that sum's delta function a Gaussian's standard deviation of 1.1 meV, which is four spacings of the lower half of the modes. The modes have Bose–Einstein statistics, and the structure is frozen at every temperature. Anharmonicity, the long free paths of sound waves, any electrons' heat and a film's interfaces are left out.", "known_error": "It usually reads low, and it failed its check on films. For about 55 bulk oxide glasses at room temperature, it gave a median 0.8 of the measured value, and 0.65 to 1.1 for eight in ten. About a quarter of those were measured as diffusivities, which we multiplied by our own heat capacities. For 19 oxide and nitride films the median was 0.8 too, but that range was 0.5 to 1.6, and it predicted the changes between one laboratory's films no better than assuming none. In–Zn and In–Ga–Zn oxides read 0.45 to 0.75, and no oxide of Hf or Zr could be checked. Other temperatures are nearly unchecked, and the cold values can be much lower still, as Si₃N₄'s was at 100 K.", "at_300_k_w_per_m_k": 0.869, "along_x_y_and_z_at_300_k_w_per_m_k": [0.851, 0.883, 0.874], "by_temperature_w_per_m_k": {"100 K": 0.458, "150 K": 0.618, "200 K": 0.732, "250 K": 0.813, "300 K": 0.869, "400 K": 0.939, "500 K": 0.978, "600 K": 1.0}}, "dielectric_response": {"method": "Perturbation theory in r²SCAN+rVV10 by our DFT code, on a shifted 2×2×2 mesh, with the ions' part from the harmonic modes at Γ. One soft mode can dominate that part in a cell.", "known_error": "These weren't themselves checked against measurements. In 356 oxide cells both constants were a median 2% above those of a method in VASP, whose static constant erred by about 25% against measured oxides. That one was 1.6 to 1.8 times too high for five of nine films with much La or Zr, and only 0.4 to 0.6 of the four highest measured constants, those of Nb₂O₅, SrTa₂O₆, LaLuO₃ and a bismuth borate.", "electronic_dielectric_constant": 4.25, "static_dielectric_constant": 13.7, "mean_born_charges_e": {"Ga": 3.09, "In": 3.46, "O": -2.09, "Sn": 4.07}}, "run_times": ["r²SCAN+rVV10 relaxation, perturbation theory with a field and Allen–Feldman sums in our DFT code (97 atoms): 656 s on 16 vCPUs (AMD EPYC)."]}